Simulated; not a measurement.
{"material": "ZrO2 with Ge on 6.25% of the cation sites, as a (001) film at -2% biaxial strain", "series": ["Fluorite oxides with 2 Ge on cation sites, in a cell of 32 formula units, as a (001) film at -2% strain: the host changes", "ZrO2 with 2 X on cation sites, in a cell of 32 formula units, as a (001) film at -2% strain: the element X changes", "ZrO2 with 2 Ge on cation sites, in a cell of 32 formula units, as a (001) film: the strain changes", "ZrO2 with n Ge on cation sites, in a cell of 32 formula units, as a (001) film at -2% strain: the number n changes"], "method": "Plane-wave PAW DFT in our DFT code, with static nuclei, in a neutral periodic cell of 32 formula units, Zr30Ge2O64. Structures were searched with the learned potential PET-MAD, which also proposed the steps, and relaxed on r²SCAN+rVV10's forces at the k-point (¼, ¼, ¼). Values in r²SCAN, PBEsol and LDA are each relaxed again in that functional, on its own lattice, and HSE06's are single points on the r²SCAN+rVV10 structures. Energies, gaps and charges are taken on four k-points that include Γ, after a search for lower electronic states, which also tries spin in the main method, and in the others if the gap is narrow. A gap is between the last filled and the first empty level there, a defect's included. The smooth cutoff is centred at 570 eV, or 510 eV in HSE06. The film is a bulk cell with no surfaces, whose plane is held at this strain from the same composition's stress-free polar phase (positive is tensile). It can stretch and shear out of that plane. The polar phase's long axis is a, its polar and spacer layers alternate along b, and its polar axis is c. Space groups are those of the pure oxides. The starting state was tested for a plateau by relaxing its atoms further, towards 0.001 eV/Å, and then its cell if they moved, and any fall of over 0.5 meV per formula unit was kept. The reversed states and any minimum on a route weren't tested so. The cations are in one fixed quasi-random arrangement. Coordinations are Hoppe's effective ones, with their weighted bond lengths. The dopants' and vacancies' sites aren't searched again in the reversed state, so it can differ in energy. Uniform reversal is a climbing elastic band on which the rows of anions along c are held in step, as is the ions' net shift along a and b. The atoms are otherwise free. A barrier is its top over the starting state. That top wasn't tested for a second unstable direction, so a lower way may lie beside it. The polarisation is half the charge that a reversal moves along c, by Berry phases. Those phases, and the images' and the reversed state's energies, are at (¼, ¼, ¼). The steepest slope is the field along c at which the band's own path would run downhill throughout. Nothing is relaxed in a field, so it only estimates the intrinsic coercive field. Real films switch by nuclei and moving walls, at lower fields. The free path holds no atoms, and its barrier depends on the cell's size. It was searched with PET-MAD, on which its way between the saddles rests. The other methods have only the saddle that is highest in the main one.", "known_errors": ["The checks against measurements give mean differences, for r²SCAN+rVV10 unless another method is named. Our marks were set beforehand. A value's is in brackets, and changes between compositions or stresses have to be within 50% of their size, with 80% going the right way.", "The polarisation by the tetragonal route, against spontaneous ones inferred from Y-doped HfO2 films: 12% off on 3 values (mark 20%). This met our marks.", "That polarisation, against √3 times the remanent one of (111) HfO2 films with Ce, Y or Zr: 2.1 times as large on 5 values (mark 20%); the changes are 46% off; 2 of 2 go the right way. This missed our marks. A remanent value counts only the part of a film that is polar and switches.", "The steepest slope of a uniform reversal's energy against its polarisation, on the route where it's least, against the coercive fields along c of (111) HfO2 films with Ce, Y or Zr: 7.7 times as large on 5 values (mark 50%). This missed our marks. Films switch by nuclei and moving walls.", "Barriers have no measured values. Other dopants weren't checked, nor the effects of vacancies or strain.", "VASP's r²SCAN+rVV10 differs by 4% on 22 barriers (of 74 meV per formula unit on average).", "In undoped crystals, on 24 barriers (of 106 meV per formula unit on average), the differences from the RPA are 5% for r²SCAN+rVV10, 7% for r²SCAN, 5% for PBEsol, 9% for LDA and 12% for HSE06.", "The free path is searched twice, the second time harder, and the lower sound one is kept. ", "Our DFT code warns that the Berry phases' mesh is coarse, but 2×2×4 k-points changed 15 polarisations by 0.3% at most.", "Another quasi-random arrangement of the dopants changed 48 uniform barriers by 11% on average, and 37 meV per formula unit at most."], "doubts": ["Some of these results are doubtful; see the notes after them."], "starting_state": {"r²SCAN+rVV10": {"a_b_c_A": [5.19, 4.941, 5.133], "angles_deg": [90.8, 90.0, 90.0], "volume_per_cation_site_A3": 32.91, "by_element": {"Ge": {"coordination": 5.7, "bond_A": 1.919, "bader_charge_e": 2.53}, "Zr": {"coordination": 6.6, "bond_A": 2.126, "bader_charge_e": 2.69}, "O": {"coordination": 3.3, "bond_A": 2.106, "bader_charge_e": -1.34}}, "mean_anion_shifts_from_fluorite_A": {"tetragonal_along_a": 0.366, "polar_along_c": 0.26, "antipolar_along_c": 0.281}, "mean_stress_in_the_plane_GPa": -8.8}, "gap_eV": {"r²SCAN+rVV10": 4.23, "HSE06": 5.38}}, "uniform_reversal": {"by the tetragonal structure": {"motion": "The threefold oxygens go back through their fluorite sites, and the same layers end polar.", "barrier_meV_per_formula_unit": {"r²SCAN+rVV10": 27.5, "r²SCAN": 26.2, "PBEsol": 26.7, "LDA": 24.5, "HSE06": 23.9}, "polarisation_uC_per_cm2": {"r²SCAN+rVV10": 51.7, "r²SCAN": 49.4, "PBEsol": 52.7, "LDA": 54.2}, "steepest_slope_as_a_field_there_and_back_MV_per_cm": {"r²SCAN+rVV10": [12.2, 9.8], "r²SCAN": [10.8, 8.2], "PBEsol": [11.4, 9.3], "LDA": [14.0, 12.0]}, "reversed_state's_energy_meV_per_formula_unit": {"r²SCAN+rVV10": 10.3, "r²SCAN": 10.6, "PBEsol": 9.4, "LDA": 9.6}, "r²SCAN+rVV10": {"tetragonal_minimum": "yes", "note": "A structure on the way lies below both polar states, so they're only metastable against it.", "anions'_mean_travel_against_the_cations_A": 0.527, "effective_charge_of_an_anion_over_that_travel_e": -2.01, "images": {"charge_switched_uC_per_cm2": [0.0, 6.6, 13.3, 19.0, 29.9, 39.9, 51.1, 62.8, 73.4, 84.6, 90.5, 96.8, 103.3], "energy_meV_per_formula_unit": [0.0, 4.6, 12.3, 15.0, 5.1, -14.4, -25.1, -11.0, 14.6, 27.9, 24.7, 15.9, 10.3], "largest_force_left_eV_per_A": 0.04}}, "top": {"r²SCAN+rVV10": {"a_b_c_A": [5.19, 4.941, 5.142], "angles_deg": [89.2, 89.7, 90.0], "volume_per_cation_site_A3": 32.96, "by_element": {"Ge": {"coordination": 4.6, "bond_A": 1.859, "bader_charge_e": 2.51}, "Zr": {"coordination": 6.4, "bond_A": 2.118, "bader_charge_e": 2.69}, "O": {"coordination": 3.1, "bond_A": 2.093, "bader_charge_e": -1.34}}, "mean_anion_shifts_from_fluorite_A": {"tetragonal_along_a": 0.329, "polar_along_c": -0.164, "antipolar_along_c": -0.148}, "mean_stress_in_the_plane_GPa": -9.5}, "gap_eV": {"r²SCAN+rVV10": 4.43, "HSE06": 5.58}}}, "with the layers changing roles": {"motion": "The spacer layers turn polar as the polar ones turn into spacers. Halfway is the Pbcn structure, or the tetragonal one where the antipolar shift vanishes.", "barrier_meV_per_formula_unit": {"r²SCAN+rVV10": 21.5, "r²SCAN": 20.7, "PBEsol": 21.4, "HSE06": 20.2}, "polarisation_uC_per_cm2": {"r²SCAN+rVV10": 51.0, "r²SCAN": 48.8, "PBEsol": 52.1, "LDA": 53.6}, "steepest_slope_as_a_field_there_and_back_MV_per_cm": {"r²SCAN+rVV10": [6.8, 6.8], "r²SCAN": [6.5, 6.5], "PBEsol": [6.7, 6.7], "LDA": [7.8, 7.8]}, "reversed_state's_energy_meV_per_formula_unit": {"r²SCAN+rVV10": 0.0, "r²SCAN": 0.0, "PBEsol": 0.0, "LDA": 0.0}, "antipolar_shift_near_halfway_A": {"r²SCAN+rVV10": 0.02, "r²SCAN": 0.01, "PBEsol": 0.01, "LDA": 0.01}, "r²SCAN+rVV10": {"anions'_mean_travel_against_the_cations_A": 0.521, "effective_charge_of_an_anion_over_that_travel_e": -2.01, "images": {"charge_switched_uC_per_cm2": [0.0, 11.4, 23.7, 33.9, 42.3, 47.6, 51.0, 54.9, 60.4, 68.8, 78.7, 90.7, 102.1], "energy_meV_per_formula_unit": [0.0, 11.5, 21.6, 14.7, 5.4, 1.7, 1.0, 1.9, 6.1, 15.3, 21.6, 11.5, 0.0], "largest_force_left_eV_per_A": 0.03}}, "top": {"r²SCAN+rVV10": {"a_b_c_A": [5.19, 4.941, 5.132], "angles_deg": [90.7, 89.8, 90.0], "volume_per_cation_site_A3": 32.9, "by_element": {"Ge": {"coordination": 5.2, "bond_A": 1.891, "bader_charge_e": 2.53}, "Zr": {"coordination": 6.4, "bond_A": 2.118, "bader_charge_e": 2.69}, "O": {"coordination": 3.1, "bond_A": 2.096, "bader_charge_e": -1.34}}, "mean_anion_shifts_from_fluorite_A": {"tetragonal_along_a": 0.321, "polar_along_c": -0.133, "antipolar_along_c": 0.13}, "mean_stress_in_the_plane_GPa": -9.3}, "gap_eV": {"r²SCAN+rVV10": 4.43, "HSE06": 5.57}}}, "across the cation planes": {"motion": "The threefold oxygens go on through a plane of cations, by the Pbcm structure. That moves charge the opposite way to the other two routes.", "barrier_meV_per_formula_unit": {"r²SCAN+rVV10": 120.1, "r²SCAN": 135.2, "PBEsol": 121.3, "LDA": 115.8, "HSE06": 155.8}, "polarisation_uC_per_cm2": {"r²SCAN+rVV10": 73.9, "r²SCAN": 75.4, "PBEsol": 73.4, "LDA": 74.1}, "steepest_slope_as_a_field_there_and_back_MV_per_cm": {"r²SCAN+rVV10": [13.5, 13.8], "r²SCAN": [14.7, 14.9], "PBEsol": [13.2, 13.3], "LDA": [13.0, 13.1]}, "reversed_state's_energy_meV_per_formula_unit": {"r²SCAN+rVV10": 0.3, "r²SCAN": 0.3, "PBEsol": 0.4, "LDA": 0.5}, "r²SCAN+rVV10": {"anions'_mean_travel_against_the_cations_A": 0.763, "effective_charge_of_an_anion_over_that_travel_e": -1.99, "images": {"charge_switched_uC_per_cm2": [0.0, 8.5, 20.8, 35.6, 53.4, 73.8, 94.5, 112.4, 127.3, 139.6, 147.8], "energy_meV_per_formula_unit": [0.0, 8.7, 41.5, 72.0, 104.0, 120.2, 103.7, 71.9, 41.3, 8.4, 0.3], "largest_force_left_eV_per_A": 0.03}}, "top": {"r²SCAN+rVV10": {"a_b_c_A": [5.19, 4.941, 5.052], "volume_per_cation_site_A3": 32.39, "by_element": {"Ge": {"coordination": 5.6, "bond_A": 1.932, "bader_charge_e": 2.5}, "Zr": {"coordination": 6.2, "bond_A": 2.119, "bader_charge_e": 2.67}, "O": {"coordination": 3.0, "bond_A": 2.09, "bader_charge_e": -1.33}}, "mean_anion_shifts_from_fluorite_A": {"tetragonal_along_a": 0.369, "polar_along_c": 0.631, "antipolar_along_c": 0.631}, "mean_stress_in_the_plane_GPa": -4.7}, "gap_eV": {"r²SCAN+rVV10": 4.12, "HSE06": 5.26}}}}, "easiest_uniform_route": {"r²SCAN+rVV10": "with the layers changing roles", "r²SCAN": "with the layers changing roles", "PBEsol": "with the layers changing roles", "HSE06": "with the layers changing roles"}, "lowest_free_path_found": {"search": "PET-MAD relaxed 14 paths, towards 3 reversed states. The one that was kept, by its r²SCAN+rVV10 top, began as the route with the layers changing roles, taken as a moving front. It has 2 high summits in PET-MAD, of which r²SCAN+rVV10 refined 1.", "barrier_meV_per_formula_unit": {"r²SCAN+rVV10": 7.5, "r²SCAN": 6.9, "PBEsol": 8.8, "LDA": 5.6, "HSE06": 4.8}, "PET-MAD": {"deepest_well_on_the_way_under_both_polar_states_meV_per_formula_unit": 22}, "r²SCAN+rVV10": {"barrier_eV_per_cell": 0.24, "barrier_over_the_lowest_uniform_one": 0.35, "rows_of_oxygen_at_the_top": {"under a fifth of the way": 1, "on their way": 5, "over four fifths of the way": 10}}, "top": {"r²SCAN+rVV10": {"a_b_c_A": [5.19, 4.941, 5.145], "angles_deg": [90.6, 89.6, 90.0], "volume_per_cation_site_A3": 32.98, "by_element": {"Ge": {"coordination": 4.9, "bond_A": 1.85, "bader_charge_e": 2.53}, "Zr": {"coordination": 6.5, "bond_A": 2.123, "bader_charge_e": 2.69}, "O": {"coordination": 3.1, "bond_A": 2.095, "bader_charge_e": -1.34}}, "mean_anion_shifts_from_fluorite_A": {"tetragonal_along_a": 0.331, "polar_along_c": -0.165, "antipolar_along_c": 0.159}, "mean_stress_in_the_plane_GPa": -8.9}, "gap_eV": {"r²SCAN+rVV10": 4.39, "HSE06": 5.54}}}, "changes": {"from": "ZrO2 with Ge on 6.25% of the cation sites, as a (001) film at 0% biaxial strain", "the barrier to uniform reversal by the tetragonal structure, in meV per formula unit": {"r²SCAN+rVV10": 5.8, "r²SCAN": 6.2, "PBEsol": 3.4, "LDA": 1.8, "HSE06": 5.3, "methods_agree_on_the_sign": "too close to tell"}, "the barrier to uniform reversal with the layers changing roles, in meV per formula unit": {"r²SCAN+rVV10": 5.7, "r²SCAN": 6.2, "PBEsol": 3.8, "LDA": 0.8, "HSE06": 5.3, "methods_agree_on_the_sign": "too close to tell"}, "the barrier to uniform reversal across the cation planes, in meV per formula unit": {"r²SCAN+rVV10": -30.6, "r²SCAN": -36.3, "PBEsol": -28.1, "LDA": -22.6, "HSE06": -38.6, "methods_agree_on_the_sign": "yes"}, "the barrier on the lowest free path found, in meV per formula unit": {"r²SCAN+rVV10": 1.0, "r²SCAN": 0.9, "PBEsol": -0.6, "LDA": -1.8, "HSE06": -0.9, "methods_agree_on_the_sign": "too close to tell"}, "the polarisation that reverses by the tetragonal structure, in μC/cm²": {"r²SCAN+rVV10": 8.3, "r²SCAN": 8.8, "PBEsol": 7.7, "LDA": 6.4, "methods_agree_on_the_sign": "yes"}, "the polarisation that reverses across the cation planes, in μC/cm²": {"r²SCAN+rVV10": -3.3, "r²SCAN": -3.9, "PBEsol": -2.7, "LDA": -1.3, "methods_agree_on_the_sign": "yes"}}, "r²SCAN+rVV10_structure_at_the_top_with_the_layers_changing_roles": {"cell_A": [[10.38, 0.0, 0.0], [0.0, 9.883, 0.0], [0.027, -0.134, 10.262]], "fractional_positions": {"Ge": "0.0218 0.0033 0.0183; 0.2249 0.5075 0.2749", "Zr": "0.0137 0.9946 0.5288; 0.9926 0.2417 0.2639; 0.9907 0.2573 0.7754; 0.0073 0.4945 0.0254; 0.0103 0.4980 0.5230; 0.9871 0.7546 0.2718; 0.9931 0.7648 0.7850; 0.2367 0.9964 0.2757; 0.2461 0.9999 0.7728; 0.2566 0.2657 0.0354; 0.2631 0.2567 0.5214; 0.2398 0.4952 0.7754; 0.2541 0.7545 0.0218; 0.2602 0.7486 0.5216; 0.5016 0.9989 0.0284; 0.5075 0.9922 0.5251; 0.4980 0.2521 0.2792; 0.4878 0.2584 0.7797; 0.5066 0.5004 0.0299; 0.5146 0.4922 0.5266; 0.4937 0.7444 0.2747; 0.4924 0.7551 0.7752; 0.7393 0.9906 0.2775; 0.7392 0.0004 0.7766; 0.7495 0.2475 0.0218; 0.7642 0.2523 0.5248; 0.7491 0.4950 0.2727; 0.7419 0.4965 0.7775; 0.7512 0.7548 0.0260; 0.7646 0.7563 0.5312", "O": "0.1566 0.1134 0.1237; 0.0902 0.1141 0.3790; 0.1667 0.1084 0.6242; 0.0748 0.1054 0.8795; 0.1020 0.3687 0.1477; 0.1654 0.3768 0.3882; 0.1077 0.3625 0.6445; 0.1400 0.3656 0.8982; 0.1648 0.6138 0.1386; 0.0869 0.6063 0.3685; 0.1698 0.6029 0.6208; 0.0898 0.6175 0.8849; 0.0858 0.8767 0.1366; 0.1427 0.8618 0.3944; 0.1111 0.8615 0.6487; 0.1459 0.8733 0.8984; 0.4096 0.1561 0.1226; 0.3413 0.1281 0.3784; 0.4145 0.1383 0.6311; 0.3294 0.1483 0.8784; 0.3426 0.4072 0.1681; 0.4118 0.3627 0.4159; 0.3587 0.3857 0.6533; 0.3885 0.3900 0.9054; 0.4150 0.6570 0.1131; 0.3322 0.6187 0.3668; 0.4183 0.6425 0.6213; 0.3354 0.6444 0.8712; 0.3454 0.8949 0.1427; 0.3931 0.8708 0.3982; 0.3579 0.8831 0.6462; 0.3937 0.8886 0.8956; 0.6581 0.1106 0.1304; 0.5872 0.1045 0.3770; 0.6669 0.1045 0.6205; 0.5838 0.1141 0.8798; 0.6017 0.3681 0.1488; 0.6566 0.3630 0.3965; 0.6103 0.3621 0.6518; 0.6396 0.3695 0.9011; 0.6591 0.6119 0.1304; 0.5868 0.6006 0.3718; 0.6696 0.6078 0.6250; 0.5883 0.6129 0.8784; 0.5953 0.8688 0.1496; 0.6443 0.8583 0.4006; 0.6091 0.8647 0.6501; 0.6432 0.8708 0.9004; 0.9139 0.1134 0.1135; 0.8387 0.1389 0.3708; 0.9177 0.1432 0.6234; 0.8275 0.1572 0.8623; 0.8536 0.3659 0.1470; 0.9069 0.3789 0.3935; 0.8594 0.3894 0.6462; 0.8906 0.3952 0.8960; 0.9048 0.6241 0.1326; 0.8402 0.6366 0.3828; 0.9235 0.6479 0.6269; 0.8365 0.6547 0.8706; 0.8395 0.8604 0.1645; 0.8948 0.8853 0.4027; 0.8620 0.8892 0.6567; 0.9019 0.9023 0.9184"}}, "notes_on_the_results": {"doubts": ["In PET-MAD the free path passes through a structure 22 meV per formula unit below both polar states. The barrier that is given counts from the start, and the climb out of that structure is larger.", "On the free path HSE06 has only a point at the r²SCAN+rVV10 top, and is much lower there. Its own top may lie elsewhere on that path and be higher."]}, "run_times": ["tighter r²SCAN+rVV10 relaxations of the phases in our DFT code, 6 runs (96 atoms): 53 to 163 s each on 8 vCPUs (AMD EPYC, Intel Xeon).", "one route's r²SCAN+rVV10 relaxations and elastic bands in our DFT code, with starts and steps from PET-MAD, 3 runs (96 atoms): 675 to 1,205 s each on 8 vCPUs (Intel Xeon).", "a search for paths with PET-MAD, and its r²SCAN+rVV10 saddles in our DFT code, 2 runs (96 atoms): 948 to 1,278 s each on 16 vCPUs (AMD EPYC, Intel Xeon).", "r²SCAN+rVV10 single points in our DFT code, with a search for lower electronic states and Bader charges (96 atoms): 1,184 s on 8 vCPUs (Intel Xeon).", "the phases, bands and saddle relaxed again in r²SCAN, in our DFT code, with steps from PET-MAD (96 atoms): 1,416 s on 8 vCPUs (Intel Xeon).", "tighter r²SCAN relaxations of the phases in our DFT code (96 atoms): 228 s on 8 vCPUs (Intel Xeon).", "r²SCAN single points in our DFT code, with a search for lower electronic states (96 atoms): 617 s on 8 vCPUs (Intel Xeon).", "the phases, bands and saddle relaxed again in PBEsol, in our DFT code, with steps from PET-MAD (96 atoms): 1,854 s on 8 vCPUs (Intel Xeon).", "tighter PBEsol relaxations of the phases in our DFT code (96 atoms): 373 s on 8 vCPUs (Intel Xeon).", "PBEsol single points in our DFT code, with a search for lower electronic states (96 atoms): 153 s on 8 vCPUs (Intel Xeon).", "the phases, bands and saddle relaxed again in LDA, in our DFT code, with steps from PET-MAD (96 atoms): 1,740 s on 8 vCPUs (Intel Xeon).", "tighter LDA relaxations of the phases in our DFT code (96 atoms): 144 s on 8 vCPUs (Intel Xeon).", "LDA single points in our DFT code, with a search for lower electronic states (96 atoms): 211 s on 8 vCPUs (Intel Xeon).", "HSE06 single points in our DFT code, with a search for lower electronic states (96 atoms): 5,083 s on 16 vCPUs (Intel Xeon).", "r²SCAN+rVV10 single points in our DFT code, with a search for lower electronic states and Berry phases (96 atoms): 1,460 s on 8 vCPUs (Intel Xeon).", "r²SCAN single points in our DFT code, with a search for lower electronic states and Berry phases (96 atoms): 1,829 s on 8 vCPUs (Intel Xeon).", "PBEsol single points in our DFT code, with a search for lower electronic states and Berry phases (96 atoms): 1,390 s on 8 vCPUs (Intel Xeon).", "LDA single points in our DFT code, with a search for lower electronic states and Berry phases (96 atoms): 509 s on 8 vCPUs (Intel Xeon)."]}